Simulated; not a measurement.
{"material": "amorphous Ge₁₄S₅₀Se₃₆", "nominal_atomic_percent": {"Ge": 14.0, "S": 50.0, "Se": 36.0}, "how_its_cells_were_made": "A learned potential (a NEP) cooled 6 melts of about 100 atoms (starting temperature 1200 K) at 0.7 K/ps, under 0.3 GPa, and another, PET-MAD, annealed them. VASP, in r²SCAN+rVV10 without spin, then relaxed each glass's atoms and volume at 0 K. The melts were cooled under a load, which was chosen to bring six trial glasses near their measured densities. So fast a quench leaves more disorder than a real glass has, and the composition may really crystallise or unmix.", "cells": 6, "density": {"method": "The volume that VASP's r²SCAN+rVV10 gave after the learned potential's quench.", "known_error": "It was about 4% under the measured density in 32 chalcogenide glasses and films.", "g_per_cm3": 3.17}, "thermal_conductivity": {"method": "Calculated by the harmonic theory of Allen and Feldman, in r²SCAN+rVV10 without spin, by our plane-wave PAW DFT code. That relaxed each cell's atoms again at its volume, to 0.003 eV/Å, and found its force constants by perturbation theory, at 300 eV and Γ. They were interpolated to 4×4×4 wavevectors, with the long-ranged forces of the Born charges. A mode's diffusivity sums its couplings to the others by the heat flux, and we gave that sum's delta function a Gaussian's standard deviation of 0.51 to 0.52 meV, which is four spacings of the lower half of the modes. The modes have Bose–Einstein statistics, and the structure is frozen at every temperature. Anharmonicity, the long free paths of sound waves, any electrons' heat and a film's interfaces are left out.", "known_error": "It usually reads low, and it failed its check on changes. For about 35 chalcogenide glasses and films at room temperature, it gave a median of about 0.75 of the measured value, and 0.6 to 1.15 for eight in ten. Most bulk selenides read about 0.7, as did Ge₂Sb₂Te₅, the best-measured film, while one laboratory's films and two Te-rich glasses mostly read high. It followed the changes among bulk Ge–Ga–Se glasses, but among like tellurides it did worse than assuming none. Other temperatures are unchecked, and many such glasses soften or crystallise below 600 K.", "numerical_tests": "In tests on about ten chalcogenide cells, another k-point moved the value at 300 K by up to 4%, and the recommended 500 eV by about 1% at most. Leaving out the Born charges' forces lowered it by 2 to 6%. VASP's force constants, with our own sum, gave 7% more in one cell. Twice the atoms moved GeSe₂'s by −1 ± 3%.", "cautions": ["Some of these results are doubtful; see the notes after them."], "at_300_k_w_per_m_k": 0.134, "its_standard_error_over_the_cells": 0.004, "by_cell_at_300_k_w_per_m_k": {"1": 0.127, "2": 0.125, "3": 0.137, "4": 0.128, "5": 0.137, "6": 0.148}, "thermal_diffusivity_at_300_k_mm2_per_s": 0.102, "by_temperature_w_per_m_k": {"100 K": 0.12, "150 K": 0.127, "200 K": 0.131, "250 K": 0.133, "300 K": 0.134, "400 K": 0.135, "500 K": 0.135, "600 K": 0.136}, "notes_on_the_results": {"cautions": ["In cell 6, some interpolated modes away from Γ are imaginary, and are left out."]}}, "minimum_thermal_conductivity": {"method": "Cahill and Pohl's formula, for comparison, with the speeds of sound from Voigt's averages of VASP's r²SCAN+rVV10 elastic constants. For those a learned potential proposed how the ions follow a strain.", "known_error": "It reads high. For about 35 chalcogenides, the value at 300 K was a median 1.3 times the measured one, and 1.1 to 2.1 for eight in ten. Such cells' Young's moduli average about 14% under the measured ones, so the speeds are probably a little low.", "longitudinal_and_transverse_speeds_km_per_s": [2.26, 1.23], "at_300_k_w_per_m_k": 0.28, "at_high_temperature_w_per_m_k": 0.28}, "thermodynamics": {"method": "Our harmonic sums over the same r²SCAN+rVV10 modes of our DFT code, at constant volume.", "known_error": "They weren't checked against measurements. They leave out anharmonicity, expansion, the glass transition and the configurational entropy.", "heat_capacity_j_per_g_k": {"100 K": 0.267, "150 K": 0.334, "200 K": 0.374, "250 K": 0.399, "300 K": 0.414, "400 K": 0.431, "500 K": 0.44, "600 K": 0.445}, "vibrational_entropy_at_300_k_j_per_k_and_mole_of_atoms": 36.2, "zero_point_energy_mev_per_atom": 36.0}, "vibrations": {"method": "Our sums over the same harmonic r²SCAN+rVV10 modes and Allen–Feldman diffusivities of our DFT code, with the cells pooled. A participation ratio is 1 where all atoms share a mode's energy equally.", "known_error": "They weren't checked against measurements. In four cells of various glasses, VASP's wavenumbers agreed within about 5 cm⁻¹ (root mean square). So small a cell describes the lowest band poorly, and overstates a localised mode's participation ratio.", "columns": ["per cent of the modes", "their mean diffusivity in mm²/s", "per cent of the conductivity at 300 K", "their mean participation ratio at Γ", "per cent of the infrared intensity at Γ, by the Born charges of every cell"], "by_wavenumber_per_cm": {"0 to 50": [14.8, 0.296, 47.5, 0.4, 0.4], "50 to 100": [19.3, 0.156, 32.5, 0.39, 2.0], "100 to 150": [14.5, 0.077, 11.8, 0.31, 4.4], "150 to 200": [10.4, 0.035, 3.7, 0.17, 5.1], "200 to 250": [7.8, 0.01, 0.7, 0.08, 7.9], "250 to 300": [5.8, 0.007, 0.4, 0.05, 10.8], "300 to 350": [7.3, 0.013, 0.8, 0.07, 15.8], "350 to 400": [12.5, 0.022, 2.3, 0.09, 43.1], "400 to 450": [3.6, 0.008, 0.2, 0.06, 8.5], "450 to 500": [3.6, 0.001, 0.0, 0.03, 1.6], "500 to 550": [0.3, 0.001, 0.0, 0.02, 0.2], "550 to 600": [0.1, 0.0, 0.0, 0.02, 0.1]}}, "dielectric_response": {"method": "Perturbation theory in r²SCAN+rVV10 by our DFT code, on one shifted k-point, with the ions' part from the harmonic modes at Γ. One soft mode can dominate that part in a cell, so these are medians over every cell.", "known_error": "These weren't checked against measurements, and defect levels in a quenched cell's gap can inflate them. In 99 chalcogenide cells the electronic constant was a median 6% above that of a method in VASP, and the static one 9%.", "electronic_dielectric_constant": 5.45, "static_dielectric_constant": 6.63, "mean_born_charges_e": {"Ge": 2.43, "S": -0.57, "Se": -0.17}}, "run_times": ["r²SCAN+rVV10 relaxation, perturbation theory with a field and Allen–Feldman sums in our DFT code, 6 runs (100 atoms): 743 to 921 s each on 16 vCPUs (AMD EPYC)."]}